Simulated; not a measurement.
{"formula": "Y3Zn8In", "space_group": "R3m", "property": "relaxed structure and formation energy", "method": {"name": "r²SCAN", "program": "dft", "known_error": "On alloys and other crystals with few anions or none in our tests, it missed measured formation enthalpies by 0.05 eV per atom and volumes by 1.5% on average. Its competing phases and elements may have used any of our builds. Put on one zero, their energies agreed within 0.13 meV per atom in nine of ten, but about one magnetic run in fifty ended in another state."}, "notes": ["A learned potential took the relaxation's first steps, and DFT finished it. No distortion of lower symmetry was looked for, except any that an order of spins or orbitals brings, so the crystal may be unstable against one.", "The hull is built from a list of measured and predicted phases of these elements, in the same method. Most of those were relaxed by a learned potential and then loosely by DFT, which in a few left the potential's cell as it was.", "In our tests the cohesive energies of 22 transition metals missed by 0.4 eV per atom on average, and a compound carries its elements' errors in proportion.", "The states at the Fermi level are averaged over about 0.1 eV.", "A label such as Y1 counts that element's sites, in the structure's order.", "The formation energy is relative to hcp Y (ferromagnetic in r²SCAN, unlike the real metal; the moments lower that metal by about 40 meV per Y atom), hcp Zn and tetragonal In.", "Our list of phases has no other structure of this formula, so none was compared."], "values": {"formation_energy_eV_per_atom": -0.309, "energy_above_hull_meV_per_atom": 130, "cohesive_energy_eV_per_atom": 2.52, "band_gap_eV": 0.0, "states_at_fermi_level_per_eV_per_atom": 0.51, "unenhanced_sommerfeld_coefficient_mJ_per_K2_per_mol_of_atoms": 1.21, "density_g_per_cm3": 6.74, "volume_Å3_per_atom": 18.56, "magnetic_order": "none", "dimensions_of_bonding": 3, "is_polar": true, "nearest_neighbours_Å": {"Zn–Zn": 2.65, "Y–Zn": 3.08, "Zn–In": 3.11}, "neighbours": {"Y1": "12 Zn (3 at 3.11, 3 at 3.15 and 6 at 3.22 Å), 3 In at 3.26 Å and 1 Y at 3.33 Å", "Y2": "12 Zn (6 at 3.13, 3 at 3.17 and 3 at 3.18 Å) and 4 Y (1 at 3.33 and 3 at 3.38 Å)", "Y3": "12 Zn (6 at 3.08, 3 at 3.21 and 3 at 3.25 Å), 1 In at 3.25 Å and 3 Y at 3.38 Å", "Zn1": "6 Zn (3 at 2.65 and 3 at 2.77 Å), 3 Y at 3.15 Å and 3 In at 3.17 Å [icosahedron]", "Zn2": "6 Zn (3 at 2.66 and 3 at 2.70 Å) and 6 Y (3 at 3.17 and 3 at 3.21 Å) [icosahedron]", "Zn3": "6 Zn (1 at 2.65, 3 at 2.66 and 2 at 2.75 Å), 1 In at 3.11 Å and 5 Y (2 at 3.13, 2 at 3.22 and 1 at 3.25 Å) [icosahedron]", "Zn4": "6 Zn at 2.69 to 2.77 Å, 4 Y (2 at 3.08, 1 at 3.11 and 1 at 3.18 Å) and 2 In at 3.24 Å [icosahedron]", "In": "12 Zn (3 at 3.11, 3 at 3.17 and 6 at 3.24 Å) and 4 Y (1 at 3.25 and 3 at 3.26 Å)"}, "lowest_mixture_of_other_formulas": [{"formula": "Y3Zn11", "space_group": "Immm", "share_of_atoms": 0.583, "formation_energy_eV_per_atom": -0.381, "structure_is_from": "the Materials Project"}, {"formula": "YZnIn", "space_group": "P6_3mc", "share_of_atoms": 0.25, "formation_energy_eV_per_atom": -0.593, "structure_is_by_analogy": true}, {"formula": "YZn3", "space_group": "Pnma", "share_of_atoms": 0.167, "formation_energy_eV_per_atom": -0.407, "structure_is_from": "the Materials Project"}], "energy_above_that_mixture_meV_per_atom": 130}, "structure": {"cell": {"a": 5.412, "c": 26.343}, "sites": [["Y", "3a", 0, 0, 0], ["Y", "3a", 0, 0, 0.1263], ["Y", "3a", 0, 0, 0.5085], ["Zn", "3a", 0, 0, 0.3179], ["Zn", "3a", 0, 0, 0.8141], ["Zn", "9b", 0.1637, 0.8363, 0.3999], ["Zn", "9b", 0.1656, 0.8344, 0.8978], ["In", "3a", 0, 0, 0.6318]], "relaxed_in": "r²SCAN", "before_relaxation": {"source": "a calculated one from the Alexandria database", "space_group": "R3m", "cell": {"a": 5.493, "c": 26.431}, "sites": [["Y", "3a", 0, 0, 0], ["Y", "3a", 0, 0, 0.1261], ["Y", "3a", 0, 0, 0.5082], ["Zn", "3a", 0, 0, 0.3161], ["Zn", "3a", 0, 0, 0.8145], ["Zn", "9b", 0.1636, 0.8364, 0.3996], ["Zn", "9b", 0.1664, 0.8336, 0.8974], ["In", "3a", 0, 0, 0.6306]]}}, "notes_on_the_results": {"notes": ["No lower state came from starting with parallel or opposed spins."]}, "run_times": {"relaxation_and_ground_state": ["The learned potential PET-MAD, first guess at the structure, which DFT may not use (12 atoms): 11 s on 4 vCPUs (AMD EPYC).", "r²SCAN single point, 8 runs (12 atoms): from 15 s (200 k-points, light settings) to 54 s (196 k-points, spin-polarised, light settings) on 4 vCPUs (Intel Xeon), summing to 4.1 min.", "r²SCAN single point, 4 runs (24 atoms, spin-polarised, light settings): from 30 s (98 k-points) to 1.7 min (100 k-points) on 16 vCPUs (Intel Xeon), summing to 3.9 min.", "r²SCAN relaxation (12 atoms, 196 k-points, 5 steps): 21 s on 16 vCPUs (Intel Xeon).", "r²SCAN single point with band energies (12 atoms, 242 k-points, bands at 98 k-points): 22 s on 16 vCPUs (Intel Xeon).", "Together these used 90 vCPU-minutes."]}}